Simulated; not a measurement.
{"formula": "PdPtCu2", "space_group": "P4/mmm", "property": "electric field gradients and quadrupole couplings", "method": {"name": "r²SCAN", "program": "our DFT code", "known_error": "These runs use's own PAW data, which differ from the ground state's."}, "notes": ["The gradients are for atoms at rest. Vzz is the tensor's principal value of largest size. A coupling is the size of eQVzz/h, for the isotope's tabulated quadrupole moment Q (Stone, IAEA, INDC(NDS)-0833, 2021).", "Spin–orbit coupling is left out, which can move the gradients at and beside Pt. In our tests it moved some heavy elements' by next to nothing, and Bi's in Bi₂Se₃ by over half.", "We haven't compared a gradient at Pt with measurement, so the known error doesn't cover it."], "caution": "Some of these results are doubtful; see the notes after them.", "values": {"sites": {"Pd": {"Vzz_1e21_V_per_m2": 0.53, "asymmetry": 0.0, "isotope": "105Pd", "quadrupole_coupling_size_MHz": 8.46, "highest_NQR_line_MHz": 2.54}, "Pt": {"Vzz_1e21_V_per_m2": -1.34, "asymmetry": 0.0, "Vzz_axis": "along c"}, "Cu": {"Vzz_1e21_V_per_m2": -0.04, "asymmetry": 0.0, "isotope": "63Cu", "quadrupole_coupling_size_MHz": 0.235, "highest_NQR_line_MHz": 0.118}}}, "structure": {"cell": {"a": 2.947, "c": 6.129}, "sites": [["Pd", "1a", 0, 0, 0], ["Pt", "1b", 0, 0, 0.5], ["Cu", "2h", 0.5, 0.5, 0.249]], "relaxed_in": "r²SCAN", "starting_structure": "a calculated one from the Alexandria database"}, "ground_state": {"method": "r²SCAN", "program": "our DFT code", "energy_above_hull_meV_per_atom": 24, "magnetic_order": "none"}, "notes_on_the_results": {"notes": ["By Löwdin's projections in our DFT code, Pt's d orbitals hold 9.21 electrons, and dxy + dx²−y² − (dxz + dyz)/2 − dz² is −0.07, with z along the axis of Vzz. These counts move charge from anions to cations, so they compare only between sites with like neighbours, and to about 0.03 electron. A positive imbalance makes Vzz more positive, but uneven p orbitals, which aren't counted, often outweigh it.", "The gradient at Pd and Pt is what is left of large parts that cancel. In our repeats of gradients over 0.3 × 10²¹ V/m² that passed our other checks, our DFT code's and VASP's sizes differed by over a quarter at 3 of 36 sites of Pd.", "At Pd and Cu, a coarser mesh of k-points may change the gradient by up to a quarter, or by 0.04 × 10²¹ V/m² where it is small.", "The remaining notes are on the crystal's structure and ground state.", "Another structure of this formula, one from Alexandria in space group Cmmm, lies 14 meV per atom below the crystal."]}, "run_times": {"this_property": ["Our DFT code, r²SCAN single point with electric field gradients (4 atoms, 18,772 k-points): 2.1 min on 4 vCPUs (Intel Xeon).", "Our DFT code, r²SCAN single point with electric field gradients on a coarser k-mesh as a check (4 atoms, 7,056 k-points): 42 s on 4 vCPUs (Intel Xeon).", "Our DFT code, r²SCAN single point (4 atoms, 4,046 k-points): 39 s on 4 vCPUs (Intel Xeon).", "Together these used 14 vCPU-minutes."]}}